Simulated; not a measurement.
{"formula": "Ba2HoTaO6", "space_group": "I4/m", "property": "large polarons", "method": {"name": "r²SCAN, by Fröhlich's model and Feynman's solution of it, from the band masses, the Born charges and the vibrations at Γ", "program": "our DFT code", "known_error": "In our tests on six simple semiconductors and halides, the electrons' coupling lay within 20% of the value that follows from measurements in five (listed by Devreese, arXiv:cond-mat/0004497) and was half of it in CuCl (whose measured phonon we took from memory), and holes, edges of d or f bands and compounds of Pb, Bi or Po weren't tested; none of those tests used our PAW files with 4f in the core."}, "notes": ["Spin–orbit coupling is left out. Where an edge is made of the levels of Ta, other than s levels, it can change that carrier's mass severalfold, and the other values change with the mass.", "With 4f held in the core, the band edges are those of the other electrons, and the real crystal may have a 4f level between them.", "Masses are in electron masses, at the polar phonons' energy from each band edge, and α is the Fröhlich coupling. The model leaves out short-range forces, which can trap a carrier whatever its α.", "Here k is in the reciprocal vectors of the cell that is given.", "The remaining notes are on the crystal's structure and ground state.", "Ho is calculated as trivalent, with its 4f electrons held in the core, so their moment and levels are left out. Its PAW file is pslibrary's, regenerated with an added f projector that was set by agreement with VASP.", "The gap in r²SCAN is usually too narrow, but the 4f levels that are left out, above all Pr's and Tb's, can really lie inside a wide gap, and make the real one narrower still.", "With spin–orbit coupling a gap in r²SCAN is usually too narrow, so it needn't be nearer the real one than the gap without.", "The ground state's values with spin–orbit coupling are our DFT code's without it, plus the changes that VASP finds in r²SCAN, since our DFT code can't add it with our PAW files that hold 4f electrons in the core."], "caution": "Some of these results are doubtful; see the notes after them.", "structure": {"cell": {"a": 5.954, "c": 8.454}, "sites": [["Ba", "4d", 0, 0.5, 0.25], ["Ho", "2a", 0, 0, 0], ["Ta", "2b", 0, 0, 0.5], ["O", "4e", 0, 0, 0.2638], ["O", "8h", 0.2423, 0.2856, 0]], "relaxed_in": "r²SCAN", "starting_structure": "a calculated one from the Materials Project"}, "values": {"electron_frohlich_coupling": 2.74, "electron_polaron_binding_meV": 182, "electron_polaron_mass_m_e": 1.4, "hole_frohlich_coupling": null, "hole_polaron_binding_meV": null, "hole_polaron_mass_m_e": null, "mean_longitudinal_polar_phonon_meV": 64}, "ground_state": {"method": "r²SCAN", "program": "our DFT code", "energy_above_hull_meV_per_atom": 0, "magnetic_order_without_4f_moments": "none"}, "notes_on_the_results": {"notes": ["ε∞ is 4.28 and ε₀ is 36.3, and 1/ε∞ − 1/ε₀, as a mean over directions, is 0.206. The longitudinal polar modes that screen most lie between 48 and 85 meV.", "Electrons, at Γ: the conductivity mass is 0.72, and α uses ⟨√m⟩² = 0.79, over 2 bands. Summed over the polar modes, α is 2.74, and with a mean phonon of 64 meV the length √(ħ/2mω) is 8.6 Å. The polaron is bound by 182 meV, and its mass is 1.4. With the band's anisotropy, the coupling is taken to add to the polaron's mass as α = 3.03 would in a round band. The bands' mixing, which is left out, would make the polaron heavier. By direction and band, the masses run from about 0.44 to 3.2 or more, so one mass stands for them only roughly. At 0.28 Å⁻¹ from this edge the band is still within 0.04 eV of it, where even the heaviest fitted mass would put it 0.10 eV away. So the band is flatter along that way than the model takes it to be, or has another valley there, and these carriers' values are rough.", "Holes, at Γ: the conductivity mass is 2.4, and α uses ⟨√m⟩² = 2.6, over 2 bands. Summed over the polar modes, α is 4.93, and with a mean phonon of 64 meV the length √(ħ/2mω) is 4.8 Å. The polaron is bound by 341 meV, and its mass is 14. With the band's anisotropy, the coupling is taken to add to the polaron's mass as α = 5.74 would in a round band. The bands' mixing, which is left out, would make the polaron heavier. By direction and band, the masses run from about 1.1 to 12 or more, so one mass stands for them only roughly. The polaron's mass is unsure, since at so strong a coupling it rises steeply with any error in α, and the carrier may trap itself. None of these numbers for the holes counts as a value, since in r²SCAN another valley at the zone-boundary point k = (0, 0, 1), or a flat stretch of the band, lies within 0.05 eV of their edge, and the model leaves that out.", "The lowest vibration at Γ, at 24 cm⁻¹, is too near zero to tell whether the crystal would distort.", "The remaining notes are on the crystal's structure and ground state.", "The ground state's band edges weren't searched for again with spin–orbit coupling, so its gap with that may be too wide."]}, "run_times": {"this_property": ["Our DFT code, r²SCAN DFPT Γ-point phonons, permittivity and Born charges with their ground state (10 atoms, 4×4×4 k-mesh, 4×4×4 k-mesh for the field's response in a reduced basis, 288-point k-mesh for the sum of the electric susceptibility): 2.9 min on 16 vCPUs (AMD EPYC).", "Our DFT code, r²SCAN single point with band energies, 3 runs (10 atoms, 4×4×4 k-mesh): from 8 s (bands at 19 k-points) to 13 s (bands at 49 k-points) on 4 vCPUs (AMD EPYC), summing to 30 s.", "Together these used 48 vCPU-minutes."]}}